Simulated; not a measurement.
{"series": "The hops that limit the travel of guests between the sites in anatase TiO2, at the charge +3", "what_changes": "the guest", "about": "These values are gathered from the members' own records, and the series may have further members that aren't given here. A pair of members is compared in the methods that have both. The methods disagree on it if two put it in opposite orders, each by more than any stated margin, and it's otherwise too close to tell if one is within that margin. Signs are counted likewise. A percentage is null where the mean size is within the margin. Agreement between methods doesn't show that they're right.", "quantities": [{"quantity": "the migration volume, in Å³", "methods_and_checks": ["Plane-wave PAW DFT, from supercells' stresses, with each method on its own lattice. This kind missed its check against measurements. The main methods missed five measured migration volumes, all small, by 93% of their mean size on average. Only one was in a host with a gap, germanium, where r²SCAN has the right sign but over twice the size. No saddle's anisotropy was checked. A migration volume can depend on the supercell's size, mostly in oxides and Ge. In r²SCAN a larger supercell changed 13 of 77 migration volumes by over 10% and 0.5 Å³, with a median of 19% among those. Ten of them were among the 32 in oxides, and two among the five in Ge."], "members": [{"member": "an interstitial Al"}, {"member": "an interstitial Au"}, {"member": "an interstitial B"}, {"member": "an interstitial Co"}, {"member": "an interstitial Cr"}, {"member": "an interstitial Fe"}, {"member": "an interstitial Ga", "r²SCAN": 0.0}, {"member": "an interstitial In", "note": "In its lowest form the added In has taken a site of Ti, and the atom between the sites is the Ti that it ousted."}, {"member": "an interstitial La", "note": "The atom that moves most is Ti. In its lowest form the added La has taken a site of Ti, and the atom between the sites is the Ti that it ousted. The stress and the energies under pressure disagree on this volume."}, {"member": "an interstitial Mn"}, {"member": "an interstitial N"}]}]}